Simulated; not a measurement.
{"material": "amorphous Mg₀.₇Si₀.₃O₁.₃ on GaN", "family": "amorphous insulators on GaN and silicon carbide", "design": {"channel": "GaN", "host": "Mg", "guest": "Si", "share": 0.3, "nitrogen": 0}, "what": "one periodic stack of amorphous Mg₀.₇Si₀.₃O₁.₃ and GaN(0001), with two interfaces", "formula": "Ga120Mg40H18N120O83Si17", "method": "Quenched from the melt with the learned potential PET-MAD, and partly relaxed in r²SCAN with the channel's inner planes held. The barriers use this stack's line-up, HSE06 edges for the channel, and dielectric-dependent PBE0 edges for the vibrating glass. The channel is two mirrored halves, whose backs are capped with hydrogen and face each other across a gap.", "check_against_measurements": {"summary": "Barriers for holes were compared with 18 photoemission values from three groups, mostly of simple oxides on GaN. A change of insulator within one group's values was 0.63 eV off, against 1.03 eV for predicting no change, but among the metal oxides alone it was hardly better than predicting no change. Barriers for electrons failed the same check (1.6 eV off, no better than no change), and oxynitrides, the interface's own dipole and the other properties are unchecked.", "properties": {"barrier for holes": {"bar": "missed, with an error in a change of 0.63 eV, where 0.5 was allowed and predicting no change gives 1.03", "least_change_taken_as_resolved": "0.65 eV"}}, "failed": {"barrier for electrons": "an error in a change of 1.63 eV, against a bar of 0.50 and 1.60 for predicting no change"}}, "known_limit": "Against 12 measured cases on GaN and SiC, ten of this method's conduction edges were within about 0.8 eV, as often high as low. MgO's was about 3 eV too low, and that of an oxide of Al and Ti 1.5 eV too high. So a change in the barrier for electrons between insulators was no better than predicting none.", "caveats": ["By our own rule, a cell is partly crystallised if its cations' strongest Bragg peak is over half a perfect crystal's. Glassy ones have 0.15 to 0.4 of it, and some lie between.", "The hybrid's gaps of these glasses can miss those of real films by about 2 eV either way. Silica's is 9.9 eV against a measured 8.9 (Afanas'ev and Stesmans, 2000), and MgO's barriers on GaN are 2.3 eV for holes and 0.1 for electrons, against a measured 1.2 and 2.8 (Supardan and colleagues, 2019)."], "why_null": "On GaN, this method put the conduction edge about 3 eV too low for MgO, and 1.5 eV too high for an oxide of Al and Ti, so it gives no barrier for electrons for insulators like those.", "against_photoemission": "This very pair wasn't compared. In the check's MgO on GaN, the insulator's conduction edge over the channel's valence edge is 2.91 eV below one group's measured value, and the barrier for holes is 1.12 eV above one group's measured value. This design may miss by another amount.", "quench_ps": 14.1, "partly_crystallised": false, "strongest_bragg_peak_of_the_cations": 0.197, "barriers_ev": {"electrons": null, "holes": 1.438}, "r2scan_gap_at_one_k_point_ev": 1.189, "largest_force_left_ev_angstrom": 0.039, "structure_from_learned_potential": {"lattice_angstrom": [[9.567, 5.524, 0.0], [-9.567, 5.524, 0.0], [0.0, 0.0, 47.385]], "sites_fractional": [["Ga", 0.999, 0.5076, 0.592], ["Ga", 0.1686, 0.8366, 0.5907], ["Ga", 0.0005, 0.0037, 0.5918], ["Ga", 0.1667, 0.3321, 0.589], ["Ga", 0.3263, 0.6629, 0.5918], ["Ga", 0.3356, 0.1711, 0.5919], ["Ga", 0.4975, 0.5016, 0.5895], ["Ga", 0.6701, 0.835, 0.5931], ["Ga", 0.5007, 0.0021, 0.585], ["Ga", 0.6671, 0.3386, 0.5922], ["Ga", 0.8334, 0.672, 0.593], ["Ga", 0.8357, 0.1661, 0.5959], ["N", 0.1666, 0.6695, 0.5773], ["N", 0.3368, 0.0069, 0.5776], ["N", 0.1687, 0.1669, 0.5774], ["N", 0.3308, 0.5018, 0.5766], ["N", 0.4994, 0.8322, 0.5801], ["N", 0.501, 0.3358, 0.5778], ["N", 0.6668, 0.6685, 0.5787], ["N", 0.8309, 0.0015, 0.5789], ["N", 0.6701, 0.169, 0.5794], ["N", 0.8333, 0.5065, 0.5786], ["N", 0.9989, 0.8348, 0.5785], ["N", 0.9979, 0.3352, 0.58], ["Ga", 0.1664, 0.6666, 0.5369], ["Ga", 0.3322, 0.0011, 0.5361], ["Ga", 0.1668, 0.1662, 0.5367], ["Ga", 0.3329, 0.5002, 0.5363], ["Ga", 0.5001, 0.8312, 0.537], ["Ga", 0.5002, 0.3333, 0.537], ["Ga", 0.6676, 0.667, 0.5373], ["Ga", 0.8331, 0.0008, 0.5378], ["Ga", 0.6698, 0.1691, 0.5372], ["Ga", 0.8338, 0.5017, 0.5375], ["Ga", 0.9991, 0.8331, 0.5374], ["Ga", 0.999, 0.3335, 0.5379], ["N", 0.0, 0.5, 0.5238], ["N", 0.1667, 0.8333, 0.5238], ["N", 0.0, 0.0, 0.5238], ["N", 0.1667, 0.3333, 0.5238], ["N", 0.3333, 0.6667, 0.5238], ["N", 0.3333, 0.1667, 0.5238], ["N", 0.5, 0.5, 0.5238], ["N", 0.6667, 0.8333, 0.5238], ["N", 0.5, 0.0, 0.5238], ["N", 0.6667, 0.3333, 0.5238], ["N", 0.8333, 0.6667, 0.5238], ["N", 0.8333, 0.1667, 0.5238], ["Ga", 0.0, 0.5, 0.4825], ["Ga", 0.1667, 0.8333, 0.4825], ["Ga", 0.0, 0.0, 0.4825], ["Ga", 0.1667, 0.3333, 0.4825], ["Ga", 0.3333, 0.6667, 0.4825], ["Ga", 0.3333, 0.1667, 0.4825], ["Ga", 0.5, 0.5, 0.4825], ["Ga", 0.6667, 0.8333, 0.4825], ["Ga", 0.5, 0.0, 0.4825], ["Ga", 0.6667, 0.3333, 0.4825], ["Ga", 0.8333, 0.6667, 0.4825], ["Ga", 0.8333, 0.1667, 0.4825], ["N", 0.1667, 0.6667, 0.469], ["N", 0.3333, 1.0, 0.469], ["N", 0.1667, 0.1667, 0.469], ["N", 0.3333, 0.5, 0.469], ["N", 0.5, 0.8333, 0.469], ["N", 0.5, 0.3333, 0.469], ["N", 0.6667, 0.6667, 0.469], ["N", 0.8333, 1.0, 0.469], ["N", 0.6667, 0.1667, 0.469], ["N", 0.8333, 0.5, 0.469], ["N", 0.0, 0.8333, 0.469], ["N", 1.0, 0.3333, 0.469], ["Ga", 0.1667, 0.6667, 0.4277], ["Ga", 0.3333, 1.0, 0.4277], ["Ga", 0.1667, 0.1667, 0.4277], ["Ga", 0.3333, 0.5, 0.4277], ["Ga", 0.5, 0.8333, 0.4277], ["Ga", 0.5, 0.3333, 0.4277], ["Ga", 0.6667, 0.6667, 0.4277], ["Ga", 0.8333, 1.0, 0.4277], ["Ga", 0.6667, 0.1667, 0.4277], ["Ga", 0.8333, 0.5, 0.4277], ["Ga", 0.0, 0.8333, 0.4277], ["Ga", 1.0, 0.3333, 0.4277], ["N", 0.0, 0.5, 0.4142], ["N", 0.1667, 0.8333, 0.4142], ["N", 0.0, 0.0, 0.4142], ["N", 0.1667, 0.3333, 0.4142], ["N", 0.3333, 0.6667, 0.4142], ["N", 0.3333, 0.1667, 0.4142], ["N", 0.5, 0.5, 0.4142], ["N", 0.6667, 0.8333, 0.4142], ["N", 0.5, 0.0, 0.4142], ["N", 0.6667, 0.3333, 0.4142], ["N", 0.8333, 0.6667, 0.4142], ["N", 0.8333, 0.1667, 0.4142], ["Ga", 0.0, 0.5, 0.3729], ["Ga", 0.1667, 0.8333, 0.3729], ["Ga", 0.0, 0.0, 0.3729], ["Ga", 0.1667, 0.3333, 0.3729], ["Ga", 0.3333, 0.6667, 0.3729], ["Ga", 0.3333, 0.1667, 0.3729], ["Ga", 0.5, 0.5, 0.3729], ["Ga", 0.6667, 0.8333, 0.3729], ["Ga", 0.5, 0.0, 0.3729], ["Ga", 0.6667, 0.3333, 0.3729], ["Ga", 0.8333, 0.6667, 0.3729], ["Ga", 0.8333, 0.1667, 0.3729], ["N", 0.1667, 0.6667, 0.3594], ["N", 0.3333, 1.0, 0.3594], ["N", 0.1667, 0.1667, 0.3594], ["N", 0.3333, 0.5, 0.3594], ["N", 0.5, 0.8333, 0.3594], ["N", 0.5, 0.3333, 0.3594], ["N", 0.6667, 0.6667, 0.3594], ["N", 0.8333, 1.0, 0.3594], ["N", 0.6667, 0.1667, 0.3594], ["N", 0.8333, 0.5, 0.3594], ["N", 0.0, 0.8333, 0.3594], ["N", 1.0, 0.3333, 0.3594], ["H", 0.3333, 1.0, 0.3378], ["H", 0.1667, 0.1667, 0.3378], ["H", 0.3333, 0.5, 0.3378], ["H", 0.5, 0.8333, 0.3378], ["H", 0.6667, 0.6667, 0.3378], ["H", 0.6667, 0.1667, 0.3378], ["H", 0.8333, 0.5, 0.3378], ["H", 0.0, 0.8333, 0.3378], ["H", 1.0, 0.3333, 0.3378], ["Ga", 0.003, 0.4959, 0.9989], ["Ga", 0.1666, 0.8323, 0.0024], ["Ga", 0.0018, 0.0002, 0.003], ["Ga", 0.1643, 0.3331, 0.0015], ["Ga", 0.3366, 0.6711, 0.9972], ["Ga", 0.3372, 0.1698, 0.0001], ["Ga", 0.5069, 0.502, 0.9992], ["Ga", 0.6693, 0.8325, 0.9996], ["Ga", 0.5041, 0.0035, 0.9985], ["Ga", 0.6692, 0.3319, 0.9983], ["Ga", 0.8386, 0.6681, 0.0029], ["Ga", 0.8291, 0.1611, 0.0002], ["N", 0.1669, 0.664, 0.0131], ["N", 0.3343, 0.0006, 0.0133], ["N", 0.1684, 0.1684, 0.0143], ["N", 0.3377, 0.5022, 0.0114], ["N", 0.5041, 0.834, 0.0128], ["N", 0.5057, 0.3373, 0.0134], ["N", 0.6703, 0.6677, 0.0137], ["N", 0.8333, 0.9961, 0.014], ["N", 0.6658, 0.1678, 0.0143], ["N", 0.8378, 0.5003, 0.0124], ["N", 0.0017, 0.8334, 0.0155], ["N", 0.9968, 0.3297, 0.0144], ["Ga", 0.1667, 0.6654, 0.0544], ["Ga", 0.3345, 0.0007, 0.0545], ["Ga", 0.1676, 0.1674, 0.0552], ["Ga", 0.3346, 0.5012, 0.0539], ["Ga", 0.5004, 0.8337, 0.054], ["Ga", 0.5013, 0.334, 0.0544], ["Ga", 0.6666, 0.6671, 0.0551], ["Ga", 0.8326, 0.9995, 0.0551], ["Ga", 0.6661, 0.1668, 0.0547], ["Ga", 0.8338, 0.4987, 0.0544], ["Ga", 0.0005, 0.8334, 0.0561], ["Ga", 0.999, 0.3327, 0.055], ["N", 0.0, 0.5, 0.0683], ["N", 0.1667, 0.8333, 0.0683], ["N", 0.0, 0.0, 0.0683], ["N", 0.1667, 0.3333, 0.0683], ["N", 0.3333, 0.6667, 0.0683], ["N", 0.3333, 0.1667, 0.0683], ["N", 0.5, 0.5, 0.0683], ["N", 0.6667, 0.8333, 0.0683], ["N", 0.5, 0.0, 0.0683], ["N", 0.6667, 0.3333, 0.0683], ["N", 0.8333, 0.6667, 0.0683], ["N", 0.8333, 0.1667, 0.0683], ["Ga", 0.0, 0.5, 0.1096], ["Ga", 0.1667, 0.8333, 0.1096], ["Ga", 0.0, 0.0, 0.1096], ["Ga", 0.1667, 0.3333, 0.1096], ["Ga", 0.3333, 0.6667, 0.1096], ["Ga", 0.3333, 0.1667, 0.1096], ["Ga", 0.5, 0.5, 0.1096], ["Ga", 0.6667, 0.8333, 0.1096], ["Ga", 0.5, 0.0, 0.1096], ["Ga", 0.6667, 0.3333, 0.1096], ["Ga", 0.8333, 0.6667, 0.1096], ["Ga", 0.8333, 0.1667, 0.1096], ["N", 0.1667, 0.6667, 0.1231], ["N", 0.3333, 1.0, 0.1231], ["N", 0.1667, 0.1667, 0.1231], ["N", 0.3333, 0.5, 0.1231], ["N", 0.5, 0.8333, 0.1231], ["N", 0.5, 0.3333, 0.1231], ["N", 0.6667, 0.6667, 0.1231], ["N", 0.8333, 1.0, 0.1231], ["N", 0.6667, 0.1667, 0.1231], ["N", 0.8333, 0.5, 0.1231], ["N", 0.0, 0.8333, 0.1231], ["N", 1.0, 0.3333, 0.1231], ["Ga", 0.1667, 0.6667, 0.1644], ["Ga", 0.3333, 1.0, 0.1644], ["Ga", 0.1667, 0.1667, 0.1644], ["Ga", 0.3333, 0.5, 0.1644], ["Ga", 0.5, 0.8333, 0.1644], ["Ga", 0.5, 0.3333, 0.1644], ["Ga", 0.6667, 0.6667, 0.1644], ["Ga", 0.8333, 1.0, 0.1644], ["Ga", 0.6667, 0.1667, 0.1644], ["Ga", 0.8333, 0.5, 0.1644], ["Ga", 0.0, 0.8333, 0.1644], ["Ga", 1.0, 0.3333, 0.1644], ["N", 0.0, 0.5, 0.1779], ["N", 0.1667, 0.8333, 0.1779], ["N", 0.0, 0.0, 0.1779], ["N", 0.1667, 0.3333, 0.1779], ["N", 0.3333, 0.6667, 0.1779], ["N", 0.3333, 0.1667, 0.1779], ["N", 0.5, 0.5, 0.1779], ["N", 0.6667, 0.8333, 0.1779], ["N", 0.5, 0.0, 0.1779], ["N", 0.6667, 0.3333, 0.1779], ["N", 0.8333, 0.6667, 0.1779], ["N", 0.8333, 0.1667, 0.1779], ["Ga", 0.0, 0.5, 0.2192], ["Ga", 0.1667, 0.8333, 0.2192], ["Ga", 0.0, 0.0, 0.2192], ["Ga", 0.1667, 0.3333, 0.2192], ["Ga", 0.3333, 0.6667, 0.2192], ["Ga", 0.3333, 0.1667, 0.2192], ["Ga", 0.5, 0.5, 0.2192], ["Ga", 0.6667, 0.8333, 0.2192], ["Ga", 0.5, 0.0, 0.2192], ["Ga", 0.6667, 0.3333, 0.2192], ["Ga", 0.8333, 0.6667, 0.2192], ["Ga", 0.8333, 0.1667, 0.2192], ["N", 0.1667, 0.6667, 0.2327], ["N", 0.3333, 1.0, 0.2327], ["N", 0.1667, 0.1667, 0.2327], ["N", 0.3333, 0.5, 0.2327], ["N", 0.5, 0.8333, 0.2327], ["N", 0.5, 0.3333, 0.2327], ["N", 0.6667, 0.6667, 0.2327], ["N", 0.8333, 1.0, 0.2327], ["N", 0.6667, 0.1667, 0.2327], ["N", 0.8333, 0.5, 0.2327], ["N", 0.0, 0.8333, 0.2327], ["N", 1.0, 0.3333, 0.2327], ["H", 0.3333, 1.0, 0.2543], ["H", 0.1667, 0.1667, 0.2543], ["H", 0.3333, 0.5, 0.2543], ["H", 0.5, 0.8333, 0.2543], ["H", 0.6667, 0.6667, 0.2543], ["H", 0.6667, 0.1667, 0.2543], ["H", 0.8333, 0.5, 0.2543], ["H", 0.0, 0.8333, 0.2543], ["H", 1.0, 0.3333, 0.2543], ["Si", 0.3326, 0.3451, 0.6407], ["Mg", 0.3013, 0.3166, 0.8361], ["O", 0.6629, 0.5884, 0.863], ["O", 0.9238, 0.9714, 0.8155], ["Mg", 0.4889, 0.6469, 0.741], ["Mg", 0.3868, 0.1622, 0.6731], ["O", 0.172, 0.0455, 0.679], ["Si", 0.6194, 0.9629, 0.7466], ["O", 0.4675, 0.3231, 0.8236], ["Mg", 0.6411, 0.2414, 0.7055], ["O", 0.4718, 0.7075, 0.8909], ["Si", 0.8025, 0.6703, 0.8839], ["O", 0.2761, 0.9666, 0.8198], ["O", 0.3545, 0.5285, 0.8287], ["O", 0.2564, 0.2627, 0.7403], ["O", 0.7758, 0.6321, 0.808], ["Mg", 0.6168, 0.9773, 0.8266], ["Mg", 0.9422, 0.6079, 0.8037], ["Si", 0.2391, 0.971, 0.7876], ["O", 0.101, 0.7824, 0.6791], ["O", 0.3406, 0.5363, 0.7137], ["O", 0.3477, 0.2114, 0.6308], ["O", 0.0203, 0.9886, 0.964], ["Mg", 0.5687, 0.1368, 0.7824], ["Mg", 0.4722, 0.5666, 0.8687], ["O", 0.3037, 0.6414, 0.6305], ["Mg", 0.14, 0.466, 0.8239], ["Si", 0.6991, 0.6798, 0.9475], ["O", 0.8023, 0.3604, 0.681], ["O", 0.1293, 0.3119, 0.9628], ["O", 0.8266, 0.4496, 0.8366], ["O", 0.1383, 0.5184, 0.682], ["O", 0.0358, 0.4385, 0.8612], ["Mg", 0.4494, 0.9446, 0.7019], ["Mg", 0.7005, 0.2069, 0.6517], ["Si", 0.955, 0.9722, 0.7812], ["Si", 0.4751, 0.86, 0.8886], ["O", 0.1379, 0.8277, 0.9627], ["O", 0.7483, 0.3032, 0.7789], ["Si", 0.3115, 0.2508, 0.8904], ["O", 0.34, 0.2041, 0.9628], ["Mg", 0.0607, 0.8961, 0.6489], ["Mg", 0.6466, 0.9732, 0.9427], ["Si", 0.2634, 0.6232, 0.7039], ["Mg", 0.7001, 0.6391, 0.7718], ["O", 0.7288, 0.6667, 0.9145], ["O", 0.6474, 0.6269, 0.7305], ["O", 0.3435, 0.3544, 0.6742], ["O", 0.1267, 0.0257, 0.7822], ["Mg", 0.4684, 0.6655, 0.6522], ["O", 0.6745, 0.8077, 0.9581], ["O", 0.8286, 0.6832, 0.6351], ["Mg", 0.4242, 0.1388, 0.8394], ["Mg", 0.783, 0.2747, 0.8197], ["O", 0.5854, 0.1387, 0.8233], ["O", 0.4724, 0.8177, 0.7385], ["Mg", 0.2088, 0.7336, 0.6529], ["Si", 0.9616, 0.5345, 0.858], ["O", 0.1671, 0.8126, 0.7749], ["O", 0.9301, 0.3379, 0.7386], ["O", 0.4586, 0.3084, 0.9052], ["Mg", 0.1668, 0.2304, 0.7754], ["O", 0.8874, 0.8198, 0.8681], ["O", 0.5972, 0.7789, 0.8261], ["O", 0.3324, 0.8176, 0.9068], ["O", 0.1828, 0.3289, 0.6293], ["O", 0.3268, 0.693, 0.96], ["Mg", 0.1644, 0.1678, 0.9483], ["Mg", 0.1295, 0.4607, 0.6434], ["O", 0.1168, 0.2577, 0.8156], ["O", 0.1939, 0.8633, 0.6277], ["O", 0.6845, 0.3465, 0.6296], ["O", 0.943, 0.2825, 0.9195], ["Mg", 0.8371, 0.4998, 0.6501], ["O", 0.6146, 0.9792, 0.9031], ["O", 0.297, 0.9762, 0.7152], ["Mg", 0.9351, 0.081, 0.66], ["O", 0.3037, 0.3811, 0.8745], ["O", 0.5289, 0.0974, 0.6732], ["O", 0.1876, 0.4666, 0.9178], ["O", 0.8548, 0.8306, 0.7657], ["O", 0.7925, 0.1281, 0.9633], ["Si", 0.1454, 0.9165, 0.6999], ["O", 0.9943, 0.4556, 0.9601], ["Mg", 0.2091, 0.3124, 0.7053], ["O", 0.8561, 0.7152, 0.9617], ["O", 0.026, 0.8696, 0.9164], ["Si", 0.0681, 0.3854, 0.9409], ["Mg", 0.3347, 0.646, 0.9216], ["Mg", 0.8166, 0.8208, 0.7215], ["Mg", 0.5317, 0.4817, 0.7012], ["Mg", 0.5122, 0.3312, 0.9437], ["O", 0.6573, 0.7998, 0.6321], ["O", 0.6742, 0.3362, 0.9598], ["O", 0.0108, 0.1325, 0.8636], ["O", 0.4557, 0.4914, 0.6275], ["O", 0.8294, 0.1336, 0.8269], ["O", 0.5989, 0.0841, 0.7305], ["O", 0.1664, 0.1771, 0.9087], ["Si", 0.7431, 0.7488, 0.6541], ["Mg", 0.8005, 0.2855, 0.9437], ["O", 0.8319, 0.1571, 0.6346], ["O", 0.4984, 0.2907, 0.7075], ["O", 0.5708, 0.5325, 0.9597], ["O", 0.3786, 0.0815, 0.7705], ["O", 0.7457, 0.9583, 0.7297], ["Si", 0.4565, 0.6663, 0.8092], ["Mg", 0.3167, 0.8598, 0.9454], ["Si", 0.015, 0.8517, 0.9491], ["O", 0.8954, 0.588, 0.8832], ["O", 0.1926, 0.6614, 0.7299], ["O", 0.9065, 0.5568, 0.7602], ["Mg", 0.05, 0.7186, 0.7416], ["Mg", 0.3596, 0.1654, 0.7356], ["Mg", 0.054, 0.997, 0.8843], ["O", 0.4945, 0.9932, 0.9606], ["O", 0.6121, 0.6297, 0.6716], ["Mg", 0.2775, 0.804, 0.8349], ["O", 0.6187, 0.9854, 0.7799], ["O", 0.8496, 0.8714, 0.6751], ["O", 0.0184, 0.8587, 0.7225], ["O", 0.2768, 0.1369, 0.8648], ["Mg", 0.9641, 0.3751, 0.6987], ["O", 0.0759, 0.6622, 0.8373], ["O", 0.0113, 0.4477, 0.7929], ["Mg", 0.6549, 0.4655, 0.8317], ["Mg", 0.9095, 0.1483, 0.732], ["Si", 0.9016, 0.4076, 0.7664], ["O", 0.5063, 0.6229, 0.7804], ["Mg", 0.0802, 0.3137, 0.888], ["O", 0.9685, 0.1104, 0.7669], ["Mg", 0.3083, 0.7618, 0.7641], ["Si", 0.9692, 0.1278, 0.8315], ["O", 0.4525, 0.8912, 0.8558], ["O", 0.9975, 0.0061, 0.6292], ["Mg", 0.774, 0.7752, 0.8333], ["O", 0.0096, 0.5303, 0.6308], ["O", 0.0029, 0.2159, 0.6942], ["O", 0.3673, 0.7541, 0.6826], ["O", 0.3471, 0.7238, 0.8022]]}, "structure_after_r2scan": {"lattice_angstrom": [[9.567, 5.524, 0.0], [-9.567, 5.524, 0.0], [0.0, 0.0, 47.385]], "sites_fractional": [["Ga", 0.9975, 0.507, 0.5923], ["Ga", 0.1669, 0.8355, 0.5911], ["Ga", 0.9988, 0.0025, 0.5919], ["Ga", 0.1658, 0.331, 0.5894], ["Ga", 0.3241, 0.6609, 0.5923], ["Ga", 0.3342, 0.17, 0.5922], ["Ga", 0.4958, 0.5003, 0.59], ["Ga", 0.6681, 0.8338, 0.5934], ["Ga", 0.4996, 0.0013, 0.5855], ["Ga", 0.6656, 0.3378, 0.5924], ["Ga", 0.8314, 0.6708, 0.5933], ["Ga", 0.8344, 0.165, 0.596], ["N", 0.1653, 0.6687, 0.5775], ["N", 0.3353, 0.0059, 0.5779], ["N", 0.1676, 0.166, 0.5775], ["N", 0.3296, 0.5006, 0.5768], ["N", 0.4976, 0.8309, 0.5801], ["N", 0.4994, 0.3349, 0.5779], ["N", 0.665, 0.6674, 0.5789], ["N", 0.829, 0.0003, 0.5789], ["N", 0.669, 0.1685, 0.5794], ["N", 0.832, 0.506, 0.5787], ["N", 0.9971, 0.8334, 0.5785], ["N", 0.9974, 0.3348, 0.5801], ["Ga", 0.1663, 0.6665, 0.5371], ["Ga", 0.3321, 0.0011, 0.5364], ["Ga", 0.1668, 0.1662, 0.5369], ["Ga", 0.3327, 0.5001, 0.5365], ["Ga", 0.4999, 0.831, 0.5372], ["Ga", 0.5, 0.3333, 0.5372], ["Ga", 0.6674, 0.6669, 0.5375], ["Ga", 0.8328, 0.0005, 0.5379], ["Ga", 0.6695, 0.1689, 0.5374], ["Ga", 0.8337, 0.5018, 0.5376], ["Ga", 0.9988, 0.8329, 0.5376], ["Ga", 0.9991, 0.3335, 0.5381], ["N", 0.0, 0.5, 0.5238], ["N", 0.1667, 0.8333, 0.5238], ["N", 0.0, 0.0, 0.5238], ["N", 0.1667, 0.3333, 0.5238], ["N", 0.3333, 0.6667, 0.5238], ["N", 0.3333, 0.1667, 0.5238], ["N", 0.5, 0.5, 0.5238], ["N", 0.6667, 0.8333, 0.5238], ["N", 0.5, 0.0, 0.5238], ["N", 0.6667, 0.3333, 0.5238], ["N", 0.8333, 0.6667, 0.5238], ["N", 0.8333, 0.1667, 0.5238], ["Ga", 0.0, 0.5, 0.4825], ["Ga", 0.1667, 0.8333, 0.4825], ["Ga", 0.0, 0.0, 0.4825], ["Ga", 0.1667, 0.3333, 0.4825], ["Ga", 0.3333, 0.6667, 0.4825], ["Ga", 0.3333, 0.1667, 0.4825], ["Ga", 0.5, 0.5, 0.4825], ["Ga", 0.6667, 0.8333, 0.4825], ["Ga", 0.5, 0.0, 0.4825], ["Ga", 0.6667, 0.3333, 0.4825], ["Ga", 0.8333, 0.6667, 0.4825], ["Ga", 0.8333, 0.1667, 0.4825], ["N", 0.1667, 0.6667, 0.469], ["N", 0.3333, 1.0, 0.469], ["N", 0.1667, 0.1667, 0.469], ["N", 0.3333, 0.5, 0.469], ["N", 0.5, 0.8333, 0.469], ["N", 0.5, 0.3333, 0.469], ["N", 0.6667, 0.6667, 0.469], ["N", 0.8333, 1.0, 0.469], ["N", 0.6667, 0.1667, 0.469], ["N", 0.8333, 0.5, 0.469], ["N", 0.0, 0.8333, 0.469], ["N", 1.0, 0.3333, 0.469], ["Ga", 0.1667, 0.6667, 0.4277], ["Ga", 0.3333, 1.0, 0.4277], ["Ga", 0.1667, 0.1667, 0.4277], ["Ga", 0.3333, 0.5, 0.4277], ["Ga", 0.5, 0.8333, 0.4277], ["Ga", 0.5, 0.3333, 0.4277], ["Ga", 0.6667, 0.6667, 0.4277], ["Ga", 0.8333, 1.0, 0.4277], ["Ga", 0.6667, 0.1667, 0.4277], ["Ga", 0.8333, 0.5, 0.4277], ["Ga", 0.0, 0.8333, 0.4277], ["Ga", 1.0, 0.3333, 0.4277], ["N", 0.0, 0.5, 0.4142], ["N", 0.1667, 0.8333, 0.4142], ["N", 0.0, 0.0, 0.4142], ["N", 0.1667, 0.3333, 0.4142], ["N", 0.3333, 0.6667, 0.4142], ["N", 0.3333, 0.1667, 0.4142], ["N", 0.5, 0.5, 0.4142], ["N", 0.6667, 0.8333, 0.4142], ["N", 0.5, 0.0, 0.4142], ["N", 0.6667, 0.3333, 0.4142], ["N", 0.8333, 0.6667, 0.4142], ["N", 0.8333, 0.1667, 0.4142], ["Ga", 0.0, 0.5, 0.3729], ["Ga", 0.1667, 0.8333, 0.3729], ["Ga", 0.0, 0.0, 0.3729], ["Ga", 0.1667, 0.3333, 0.3729], ["Ga", 0.3333, 0.6667, 0.3729], ["Ga", 0.3333, 0.1667, 0.3729], ["Ga", 0.5, 0.5, 0.3729], ["Ga", 0.6667, 0.8333, 0.3729], ["Ga", 0.5, 0.0, 0.3729], ["Ga", 0.6667, 0.3333, 0.3729], ["Ga", 0.8333, 0.6667, 0.3729], ["Ga", 0.8333, 0.1667, 0.3729], ["N", 0.1667, 0.6667, 0.3594], ["N", 0.3333, 1.0, 0.3594], ["N", 0.1667, 0.1667, 0.3594], ["N", 0.3333, 0.5, 0.3594], ["N", 0.5, 0.8333, 0.3594], ["N", 0.5, 0.3333, 0.3594], ["N", 0.6667, 0.6667, 0.3594], ["N", 0.8333, 1.0, 0.3594], ["N", 0.6667, 0.1667, 0.3594], ["N", 0.8333, 0.5, 0.3594], ["N", 0.0, 0.8333, 0.3594], ["N", 1.0, 0.3333, 0.3594], ["H", 0.3333, 1.0, 0.3378], ["H", 0.1667, 0.1667, 0.3378], ["H", 0.3333, 0.5, 0.3378], ["H", 0.5, 0.8333, 0.3378], ["H", 0.6667, 0.6667, 0.3378], ["H", 0.6667, 0.1667, 0.3378], ["H", 0.8333, 0.5, 0.3378], ["H", 0.0, 0.8333, 0.3378], ["H", 1.0, 0.3333, 0.3378], ["Ga", 0.0031, 0.495, 0.9988], ["Ga", 0.1667, 0.8314, 0.0025], ["Ga", 0.0022, 0.9993, 0.003], ["Ga", 0.1635, 0.3317, 0.0015], ["Ga", 0.3365, 0.6696, 0.9974], ["Ga", 0.3375, 0.1697, 0.0004], ["Ga", 0.507, 0.501, 0.9994], ["Ga", 0.6692, 0.8316, 0.9995], ["Ga", 0.5037, 0.0023, 0.9985], ["Ga", 0.6689, 0.331, 0.9986], ["Ga", 0.8385, 0.6675, 0.003], ["Ga", 0.8287, 0.16, 0.0002], ["N", 0.1671, 0.6632, 0.0132], ["N", 0.3342, 0.0, 0.0134], ["N", 0.1682, 0.1676, 0.0145], ["N", 0.3373, 0.5005, 0.0115], ["N", 0.5044, 0.8328, 0.0129], ["N", 0.5062, 0.3371, 0.0136], ["N", 0.6704, 0.6672, 0.0138], ["N", 0.8336, 0.9952, 0.0139], ["N", 0.6655, 0.1667, 0.0144], ["N", 0.8381, 0.5, 0.0124], ["N", 0.0018, 0.8324, 0.0156], ["N", 0.9965, 0.3289, 0.0145], ["Ga", 0.1667, 0.6653, 0.0544], ["Ga", 0.3345, 0.0007, 0.0545], ["Ga", 0.1675, 0.1674, 0.0552], ["Ga", 0.3344, 0.5009, 0.0538], ["Ga", 0.5005, 0.8336, 0.0539], ["Ga", 0.5015, 0.3342, 0.0545], ["Ga", 0.6666, 0.6671, 0.055], ["Ga", 0.8326, 0.9995, 0.0549], ["Ga", 0.6659, 0.1666, 0.0546], ["Ga", 0.8339, 0.4987, 0.0542], ["Ga", 0.0005, 0.8334, 0.056], ["Ga", 0.9988, 0.3326, 0.0549], ["N", 0.0, 0.5, 0.0683], ["N", 0.1667, 0.8333, 0.0683], ["N", 0.0, 0.0, 0.0683], ["N", 0.1667, 0.3333, 0.0683], ["N", 0.3333, 0.6667, 0.0683], ["N", 0.3333, 0.1667, 0.0683], ["N", 0.5, 0.5, 0.0683], ["N", 0.6667, 0.8333, 0.0683], ["N", 0.5, 0.0, 0.0683], ["N", 0.6667, 0.3333, 0.0683], ["N", 0.8333, 0.6667, 0.0683], ["N", 0.8333, 0.1667, 0.0683], ["Ga", 0.0, 0.5, 0.1096], ["Ga", 0.1667, 0.8333, 0.1096], ["Ga", 0.0, 0.0, 0.1096], ["Ga", 0.1667, 0.3333, 0.1096], ["Ga", 0.3333, 0.6667, 0.1096], ["Ga", 0.3333, 0.1667, 0.1096], ["Ga", 0.5, 0.5, 0.1096], ["Ga", 0.6667, 0.8333, 0.1096], ["Ga", 0.5, 0.0, 0.1096], ["Ga", 0.6667, 0.3333, 0.1096], ["Ga", 0.8333, 0.6667, 0.1096], ["Ga", 0.8333, 0.1667, 0.1096], ["N", 0.1667, 0.6667, 0.1231], ["N", 0.3333, 1.0, 0.1231], ["N", 0.1667, 0.1667, 0.1231], ["N", 0.3333, 0.5, 0.1231], ["N", 0.5, 0.8333, 0.1231], ["N", 0.5, 0.3333, 0.1231], ["N", 0.6667, 0.6667, 0.1231], ["N", 0.8333, 1.0, 0.1231], ["N", 0.6667, 0.1667, 0.1231], ["N", 0.8333, 0.5, 0.1231], ["N", 0.0, 0.8333, 0.1231], ["N", 1.0, 0.3333, 0.1231], ["Ga", 0.1667, 0.6667, 0.1644], ["Ga", 0.3333, 1.0, 0.1644], ["Ga", 0.1667, 0.1667, 0.1644], ["Ga", 0.3333, 0.5, 0.1644], ["Ga", 0.5, 0.8333, 0.1644], ["Ga", 0.5, 0.3333, 0.1644], ["Ga", 0.6667, 0.6667, 0.1644], ["Ga", 0.8333, 1.0, 0.1644], ["Ga", 0.6667, 0.1667, 0.1644], ["Ga", 0.8333, 0.5, 0.1644], ["Ga", 0.0, 0.8333, 0.1644], ["Ga", 1.0, 0.3333, 0.1644], ["N", 0.0, 0.5, 0.1779], ["N", 0.1667, 0.8333, 0.1779], ["N", 0.0, 0.0, 0.1779], ["N", 0.1667, 0.3333, 0.1779], ["N", 0.3333, 0.6667, 0.1779], ["N", 0.3333, 0.1667, 0.1779], ["N", 0.5, 0.5, 0.1779], ["N", 0.6667, 0.8333, 0.1779], ["N", 0.5, 0.0, 0.1779], ["N", 0.6667, 0.3333, 0.1779], ["N", 0.8333, 0.6667, 0.1779], ["N", 0.8333, 0.1667, 0.1779], ["Ga", 0.0, 0.5, 0.2192], ["Ga", 0.1667, 0.8333, 0.2192], ["Ga", 0.0, 0.0, 0.2192], ["Ga", 0.1667, 0.3333, 0.2192], ["Ga", 0.3333, 0.6667, 0.2192], ["Ga", 0.3333, 0.1667, 0.2192], ["Ga", 0.5, 0.5, 0.2192], ["Ga", 0.6667, 0.8333, 0.2192], ["Ga", 0.5, 0.0, 0.2192], ["Ga", 0.6667, 0.3333, 0.2192], ["Ga", 0.8333, 0.6667, 0.2192], ["Ga", 0.8333, 0.1667, 0.2192], ["N", 0.1667, 0.6667, 0.2327], ["N", 0.3333, 1.0, 0.2327], ["N", 0.1667, 0.1667, 0.2327], ["N", 0.3333, 0.5, 0.2327], ["N", 0.5, 0.8333, 0.2327], ["N", 0.5, 0.3333, 0.2327], ["N", 0.6667, 0.6667, 0.2327], ["N", 0.8333, 1.0, 0.2327], ["N", 0.6667, 0.1667, 0.2327], ["N", 0.8333, 0.5, 0.2327], ["N", 0.0, 0.8333, 0.2327], ["N", 1.0, 0.3333, 0.2327], ["H", 0.3333, 1.0, 0.2543], ["H", 0.1667, 0.1667, 0.2543], ["H", 0.3333, 0.5, 0.2543], ["H", 0.5, 0.8333, 0.2543], ["H", 0.6667, 0.6667, 0.2543], ["H", 0.6667, 0.1667, 0.2543], ["H", 0.8333, 0.5, 0.2543], ["H", 0.0, 0.8333, 0.2543], ["H", 1.0, 0.3333, 0.2543], ["Si", 0.3293, 0.3415, 0.641], ["Mg", 0.2966, 0.3106, 0.8355], ["O", 0.6586, 0.5806, 0.863], ["O", 0.9193, 0.9651, 0.8154], ["Mg", 0.4838, 0.6418, 0.7406], ["Mg", 0.3788, 0.1525, 0.6737], ["O", 0.1623, 0.0394, 0.6785], ["Si", 0.6148, 0.9576, 0.746], ["O", 0.4631, 0.3169, 0.8235], ["Mg", 0.6348, 0.2358, 0.7054], ["O", 0.4734, 0.7005, 0.8912], ["Si", 0.7983, 0.6626, 0.8836], ["O", 0.2687, 0.9602, 0.8199], ["O", 0.3478, 0.5229, 0.8282], ["O", 0.2502, 0.257, 0.7402], ["O", 0.7716, 0.6254, 0.8077], ["Mg", 0.6103, 0.9676, 0.8263], ["Mg", 0.9396, 0.6041, 0.8033], ["Si", 0.2319, 0.9636, 0.7876], ["O", 0.09, 0.7749, 0.6789], ["O", 0.3313, 0.5319, 0.7138], ["O", 0.3447, 0.2079, 0.6311], ["O", 0.0232, 0.9867, 0.9642], ["Mg", 0.5639, 0.1289, 0.7821], ["Mg", 0.4677, 0.5615, 0.8673], ["O", 0.297, 0.635, 0.6306], ["Mg", 0.133, 0.4567, 0.8237], ["Si", 0.6993, 0.6775, 0.9473], ["O", 0.7965, 0.3574, 0.6813], ["O", 0.1235, 0.3044, 0.9631], ["O", 0.8218, 0.4421, 0.8366], ["O", 0.1306, 0.5167, 0.6819], ["O", 0.0309, 0.4316, 0.8614], ["Mg", 0.4447, 0.9392, 0.7016], ["Mg", 0.6965, 0.2045, 0.6516], ["Si", 0.9496, 0.9662, 0.781], ["Si", 0.4732, 0.8512, 0.8883], ["O", 0.1363, 0.823, 0.963], ["O", 0.744, 0.2966, 0.7792], ["Si", 0.3081, 0.2456, 0.89], ["O", 0.3412, 0.2065, 0.9634], ["Mg", 0.051, 0.8887, 0.6489], ["Mg", 0.6439, 0.9684, 0.9423], ["Si", 0.2564, 0.6202, 0.7038], ["Mg", 0.6937, 0.6324, 0.7718], ["O", 0.7282, 0.6614, 0.9146], ["O", 0.6423, 0.6209, 0.7303], ["O", 0.3387, 0.3529, 0.6745], ["O", 0.1212, 0.0201, 0.7821], ["Mg", 0.4615, 0.6625, 0.653], ["O", 0.6744, 0.805, 0.9583], ["O", 0.8238, 0.681, 0.635], ["Mg", 0.4189, 0.1324, 0.8389], ["Mg", 0.7749, 0.265, 0.8199], ["O", 0.578, 0.1284, 0.823], ["O", 0.4674, 0.8129, 0.7378], ["Mg", 0.197, 0.7236, 0.653], ["Si", 0.9571, 0.5275, 0.8577], ["O", 0.1586, 0.8042, 0.7752], ["O", 0.926, 0.3316, 0.7387], ["O", 0.4539, 0.3045, 0.9055], ["Mg", 0.1598, 0.2256, 0.7753], ["O", 0.8837, 0.8129, 0.8681], ["O", 0.5921, 0.769, 0.8259], ["O", 0.3308, 0.8074, 0.9068], ["O", 0.1793, 0.3248, 0.6295], ["O", 0.3248, 0.6863, 0.9601], ["Mg", 0.1659, 0.1659, 0.9479], ["Mg", 0.1221, 0.4535, 0.6437], ["O", 0.1102, 0.2509, 0.8158], ["O", 0.1878, 0.8583, 0.6281], ["O", 0.6819, 0.3457, 0.6298], ["O", 0.94, 0.2783, 0.9196], ["Mg", 0.8333, 0.4977, 0.6506], ["O", 0.6113, 0.9728, 0.9028], ["O", 0.2923, 0.9738, 0.7137], ["Mg", 0.9335, 0.0788, 0.6602], ["O", 0.2997, 0.3749, 0.874], ["O", 0.5253, 0.0926, 0.6729], ["O", 0.1875, 0.4587, 0.9182], ["O", 0.8486, 0.8242, 0.7656], ["O", 0.7866, 0.1238, 0.9636], ["Si", 0.1379, 0.9113, 0.6994], ["O", 0.9929, 0.4513, 0.9603], ["Mg", 0.2047, 0.3111, 0.7056], ["O", 0.856, 0.7141, 0.962], ["O", 0.0265, 0.8665, 0.9165], ["Si", 0.0655, 0.3801, 0.9409], ["Mg", 0.3355, 0.638, 0.9217], ["Mg", 0.8114, 0.8156, 0.7217], ["Mg", 0.5296, 0.4761, 0.7009], ["Mg", 0.512, 0.3306, 0.9434], ["O", 0.6513, 0.797, 0.6323], ["O", 0.6721, 0.3328, 0.9601], ["O", 0.0061, 0.1247, 0.8636], ["O", 0.4524, 0.4877, 0.6279], ["O", 0.8236, 0.1259, 0.8273], ["O", 0.5942, 0.0794, 0.7303], ["O", 0.163, 0.1722, 0.9085], ["Si", 0.7372, 0.7458, 0.654], ["Mg", 0.797, 0.2814, 0.9433], ["O", 0.8306, 0.1571, 0.6346], ["O", 0.4918, 0.284, 0.7075], ["O", 0.5719, 0.5312, 0.9601], ["O", 0.3719, 0.0712, 0.7702], ["O", 0.7411, 0.9534, 0.729], ["Si", 0.4512, 0.6601, 0.8086], ["Mg", 0.3133, 0.8517, 0.9449], ["Si", 0.015, 0.8489, 0.9491], ["O", 0.8911, 0.5803, 0.8833], ["O", 0.1875, 0.6602, 0.7297], ["O", 0.9002, 0.5495, 0.7599], ["Mg", 0.0428, 0.7128, 0.7417], ["Mg", 0.3529, 0.1594, 0.7357], ["Mg", 0.0515, 0.9908, 0.8839], ["O", 0.49, 0.9852, 0.9608], ["O", 0.6072, 0.6269, 0.6718], ["Mg", 0.2725, 0.7976, 0.8346], ["O", 0.6151, 0.9783, 0.7793], ["O", 0.8452, 0.8675, 0.675], ["O", 0.014, 0.8554, 0.7226], ["O", 0.2743, 0.1298, 0.865], ["Mg", 0.9581, 0.3714, 0.699], ["O", 0.0711, 0.6556, 0.8373], ["O", 0.0081, 0.4437, 0.7926], ["Mg", 0.6507, 0.4589, 0.8312], ["Mg", 0.9052, 0.1429, 0.7317], ["Si", 0.8965, 0.4014, 0.7664], ["O", 0.4992, 0.6147, 0.7799], ["Mg", 0.0768, 0.3068, 0.8878], ["O", 0.9624, 0.1046, 0.7669], ["Mg", 0.3041, 0.7589, 0.7639], ["Si", 0.9636, 0.1203, 0.8315], ["O", 0.4474, 0.8795, 0.8556], ["O", 0.9925, 0.0024, 0.6291], ["Mg", 0.7705, 0.7685, 0.833], ["O", 0.0054, 0.5281, 0.6311], ["O", 0.9995, 0.2141, 0.6939], ["O", 0.3611, 0.7494, 0.6823], ["O", 0.3463, 0.723, 0.8018]]}, "definitions": "The barrier for holes is the channel's valence edge less the insulator's, and that for electrons is the insulator's conduction edge less the channel's. By our own rule, the glass's valence edge passes over one filled level for every 20 anions, which in oxides usually puts it 0.2 to 0.7 eV under the highest, and with nitrogen can put it further. Its conduction edge passes over up to as many empty levels that are spread over fewer than ten atoms.", "run_times": ["r²SCAN and HSE06 on the channel's crystal (4 atoms): 11 s on 16 vCPUs (Intel Xeon).", "melt, quench and vibrations of the glass with PET-MAD, 6 runs (124 atoms): 2,793 to 3,827 s each on 4 vCPUs (AMD EPYC).", "r²SCAN relaxation of the glass in the DFT code, 6 runs (124 atoms): 147 to 289 s each on 16 vCPUs (AMD EPYC, Intel Xeon).", "levels of the glass in the DFT code, once with HSE06 and twice with dielectric-dependent PBE0, 6 runs (124 atoms): 283 to 440 s each on 16 vCPUs (AMD EPYC, Intel Xeon).", "melt and quench of the insulator on the channel with PET-MAD, 10 runs (308 atoms): 787 to 2,483 s each on 16 vCPUs (AMD EPYC, Intel Xeon).", "r²SCAN relaxation of the stack in the DFT code, 10 runs (398 atoms): 310 to 1,416 s each on 16 vCPUs (AMD EPYC, Intel Xeon)."]}